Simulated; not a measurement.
{"formula": "C11H18N4O5SZn", "space_group": "P-1", "property": "spin–orbit splittings at the band edges", "method": {"name": "r²SCAN with spin–orbit coupling", "program": "dft", "known_error": "In our tests on 11 semiconductors with no atom heavier than tellurium, r²SCAN's split-off energies were typically 5% under the measured ones (in Carrier and Wei, arXiv:cond-mat/0403409), while its gaps are usually too narrow, and its spin splittings have had only one test against measurement (Sakano et al., arXiv:1205.3005)."}, "notes": ["The bands, and so the gap, were made self-consistent with spin–orbit coupling, with no atom moved.", "The crystal has an inversion, which with time reversal keeps every level twofold, so no band's spins are split.", "Coordinates of k are in the reciprocal axes of the conventional cell.", "The remaining notes are on the crystal's structure and ground state.", "The gap in r²SCAN+rVV10 is typically 20 to 30% too narrow, by our tests."], "structure": {"cell": {"a": 8.747, "b": 9.82, "c": 10.079, "alpha": 79.1, "beta": 67.48, "gamma": 64.53}, "sites": [["N", "2i", 0.1099, 0.3948, 0.3486], ["N", "2i", 0.174, 0.8055, 0.8022], ["N", "2i", 0.2691, 0.3887, 0.3435], ["N", "2i", 0.3197, 0.8181, 0.8063], ["H", "2i", 0.0763, 0.1704, 0.772], ["H", "2i", 0.0606, 0.0912, 0.3932], ["H", "2i", 0.0675, 0.3083, 0.392], ["H", "2i", 0.0951, 0.3392, 0.0311], ["H", "2i", 0.1254, 0.8349, 0.49], ["H", "2i", 0.1173, 0.8333, 0.2381], ["H", "2i", 0.1537, 0.4943, 0.7977], ["H", "2i", 0.1534, 0.8105, 0.7071], ["H", "2i", 0.156, 0.1691, 0.1321], ["H", "2i", 0.2118, 0.1659, 0.9441], ["H", "2i", 0.2413, 0.4844, 0.6091], ["H", "2i", 0.2405, 0.32, 0.7167], ["H", "2i", 0.3935, 0.8525, 0.0958], ["H", "2i", 0.4075, 0.6677, 0.2679], ["H", "2i", 0.4408, 0.2938, 0.0222], ["H", "2i", 0.4565, 0.4912, 0.8419], ["H", "2i", 0.4975, 0.8966, 0.9147], ["H", "2i", 0.5005, 0.4878, 0.3452], ["Zn", "2i", 0.4688, 0.1987, 0.3669], ["C", "2i", 0.016, 0.5276, 0.2963], ["C", "2i", 0.0646, 0.7882, 0.9346], ["C", "2i", 0.0707, 0.7725, 0.1922], ["C", "2i", 0.1086, 0.2218, 0.042], ["C", "2i", 0.1202, 0.6135, 0.2535], ["C", "2i", 0.1447, 0.787, 0.0311], ["C", "2i", 0.1644, 0.4405, 0.7069], ["C", "2i", 0.278, 0.5208, 0.285], ["C", "2i", 0.3044, 0.8066, 0.9454], ["C", "2i", 0.4408, 0.5482, 0.2628], ["C", "2i", 0.4461, 0.8158, 0.986], ["O", "2i", 0.0466, 0.8137, 0.5834], ["O", "2i", 0.2461, 0.9268, 0.3439], ["O", "2i", 0.3341, 0.0703, 0.4496], ["O", "2i", 0.4308, 0.7989, 0.49], ["O", "2i", 0.4433, 0.0963, 0.7455], ["S", "2i", 0.3965, 0.9239, 0.38]], "relaxed_in": "r²SCAN+rVV10", "starting_structure": "a measured one from the Crystallography Open Database"}, "values": {"r²SCAN_gap_without_the_coupling_eV": 4.55, "r²SCAN_gap_with_the_coupling_eV": 4.55, "valence_top_at": "zone-boundary point k = (0.5, 0, 0.5)", "conduction_bottom_at": "zone-boundary point k = (0.5, 0, 0.5)", "valence_spin_splitting_meV": 0, "valence_spin_splitting_coefficient_α_eV_Å": 0, "conduction_spin_splitting_meV": 0, "conduction_spin_splitting_coefficient_α_eV_Å": 0}, "ground_state": {"method": "r²SCAN+rVV10", "program": "dft", "energy_above_hull_meV_per_atom": 166, "magnetic_order": "none"}, "notes_on_the_results": {"notes": ["Without the coupling, neither edge is a threefold level that lies clear of the other bands, so no split-off energy is given."]}, "run_times": {"this_property": ["r²SCAN single point, 2 runs (80 atoms): 12 s (3×3×3 k-mesh) and 34 s (80 k-points) on 16 vCPUs (AMD EPYC).", "r²SCAN single point with band energies, 3 runs (80 atoms, 3×3×3 k-mesh): from 27 s (bands at 24 k-points) to 53 s (bands at 45 k-points) on 16 vCPUs (AMD EPYC), summing to 1.9 min.", "r²SCAN+SOC single point with band energies (80 atoms, 3×3×3 k-mesh, with a search for the band edges over many further k-points): 48 s on 16 vCPUs (AMD EPYC).", "Together these used 56 vCPU-minutes."]}}